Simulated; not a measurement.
{"material": "amorphous Si₆₁Al₁₅Mg₁₃Ca₁₁ oxynitride with 45% N", "nominal_atomic_percent": {"Al": 6.31, "Ca": 4.63, "Mg": 5.47, "N": 26.06, "O": 31.85, "Si": 25.68}, "how_its_cells_were_made": "The learned potential PET-MAD-S 1.6 cooled 6 melts of about 101 atoms (starting temperature 3400 to 4200 K) at 74 to 92 K/ps, with its pressure corrected to DFT's, to 45% of their starting temperature, and then to 300 K in a few ps. VASP, in r²SCAN+rVV10 without spin, then relaxed each glass's atoms and volume at 0 K. Springs kept the hot anions from pairing. So fast a quench leaves more disorder than a real glass has, and the composition may really crystallise or unmix.", "cell": "Number 6 of 6. One cell's values scatter about the glass's.", "atoms_in_the_cell": {"Al": 6, "Ca": 5, "Mg": 5, "N": 26, "O": 32, "Si": 26}, "structure": {"method": "A learned potential's quench, last relaxed in r²SCAN+rVV10 by our DFT code.", "cubic_cell_side_angstrom": 10.554, "positions_angstrom": {"Al": [[2.84, 3.07, 1.77], [8.1, 5.75, 7.77], [7.46, 0.13, 2.24], [0.96, 10.39, 8.43], [6.52, 3.77, 6.41], [5.5, 10.32, 5.5]], "Ca": [[8.36, 3.16, 1.7], [0.97, 3.84, 3.78], [2.33, 0.27, 0.71], [9.55, 7.79, 5.25], [4.3, 5.02, 4.22]], "Mg": [[3.03, 1.12, 4.43], [10.11, 0.25, 3.09], [4.47, 8.7, 2.33], [7.27, 8.69, 7.89], [8.38, 2.91, 8.87]], "N": [[0.57, 6.38, 6.53], [4.15, 9.23, 0.28], [9.68, 3.61, 10.41], [8.92, 0.88, 1.42], [7.58, 8.84, 2.3], [0.79, 3.32, 6.15], [4.43, 4.37, 9.33], [9.51, 4.86, 4.73], [3.41, 2.31, 7.5], [7.5, 1.06, 3.87], [8.2, 0.74, 9.1], [6.68, 3.7, 4.62], [5.6, 6.95, 2.76], [2.82, 4.86, 1.51], [1.18, 3.33, 9.07], [0.24, 0.77, 9.93], [5.57, 5.15, 0.76], [5.38, 0.4, 8.81], [0.71, 9.41, 2.22], [6.0, 0.37, 1.1], [9.39, 8.94, 0.12], [9.48, 4.47, 7.75], [3.1, 6.71, 10.54], [8.8, 7.4, 7.68], [3.96, 10.12, 6.52], [7.08, 10.55, 6.53]], "O": [[0.53, 8.77, 7.92], [6.8, 8.89, 10.06], [5.94, 2.67, 2.39], [7.63, 5.1, 2.73], [3.35, 7.37, 5.94], [7.64, 6.95, 4.45], [7.39, 5.29, 6.25], [6.5, 2.83, 10.47], [0.59, 6.86, 1.31], [2.73, 7.56, 2.53], [6.81, 2.5, 7.6], [5.06, 1.37, 4.71], [2.15, 5.58, 4.48], [9.13, 1.7, 5.95], [5.79, 9.11, 4.26], [1.28, 2.4, 1.24], [4.94, 4.43, 6.57], [2.56, 4.64, 7.41], [3.28, 8.15, 8.35], [7.68, 6.71, 0.73], [5.64, 8.03, 7.14], [1.56, 8.78, 10.35], [3.94, 2.15, 0.76], [0.75, 1.36, 4.34], [3.07, 9.93, 3.37], [9.26, 9.92, 4.76], [1.27, 8.13, 4.62], [2.65, 0.15, 8.9], [7.17, 4.83, 8.97], [0.27, 6.2, 9.22], [0.91, 0.89, 7.01], [3.03, 2.86, 3.48]], "Si": [[3.98, 3.97, 7.75], [1.89, 6.8, 5.49], [1.88, 8.81, 3.25], [2.18, 6.44, 1.41], [6.9, 0.88, 8.04], [7.83, 5.14, 4.51], [5.54, 10.0, 10.29], [10.31, 4.77, 6.25], [0.43, 2.44, 10.35], [6.27, 2.22, 3.95], [6.02, 4.32, 9.92], [10.48, 4.58, 9.17], [8.23, 0.47, 5.31], [6.6, 6.01, 1.78], [3.93, 5.27, 0.18], [6.72, 7.97, 3.53], [4.11, 8.41, 6.99], [10.47, 7.27, 7.97], [7.89, 8.31, 0.69], [1.84, 3.13, 7.52], [3.84, 0.64, 7.91], [5.53, 1.95, 0.99], [0.31, 8.47, 0.87], [9.22, 0.24, 10.41], [0.2, 1.72, 5.84], [3.1, 8.26, 9.93]]}}, "density": {"method": "The volume that VASP's r²SCAN+rVV10 gave after the learned potential's quench.", "known_error": "It was 4% from the measured density (root mean square) in 45 oxide glasses and dense films.", "g_per_cm3": 2.95}, "thermal_conductivity": {"method": "Calculated by the harmonic theory of Allen and Feldman, in r²SCAN+rVV10 without spin, by our plane-wave PAW DFT code. That relaxed the cell's atoms again at its volume, to 0.003 eV/Å, and found its force constants by perturbation theory, at 500 eV and Γ. They were interpolated to 4×4×4 wavevectors, with the long-ranged forces of the Born charges. A mode's diffusivity sums its couplings to the others by the heat flux, and we gave that sum's delta function a Gaussian's standard deviation of 1.5 meV, which is four spacings of the lower half of the modes. The modes have Bose–Einstein statistics, and the structure is frozen at every temperature. Anharmonicity, the long free paths of sound waves, any electrons' heat and a film's interfaces are left out.", "known_error": "It usually reads low, and it failed its check on films. For about 55 bulk oxide glasses at room temperature, it gave a median 0.8 of the measured value, and 0.65 to 1.1 for eight in ten. About a quarter of those were measured as diffusivities, which we multiplied by our own heat capacities. For 19 oxide and nitride films the median was 0.8 too, but that range was 0.5 to 1.6, and it predicted the changes between one laboratory's films no better than assuming none. In–Zn and In–Ga–Zn oxides read 0.45 to 0.75, and no oxide of Hf or Zr could be checked. Other temperatures are nearly unchecked, and the cold values can be much lower still, as Si₃N₄'s was at 100 K.", "at_300_k_w_per_m_k": 1.17, "along_x_y_and_z_at_300_k_w_per_m_k": [1.18, 1.22, 1.11], "by_temperature_w_per_m_k": {"100 K": 0.484, "150 K": 0.741, "200 K": 0.93, "250 K": 1.07, "300 K": 1.17, "400 K": 1.31, "500 K": 1.39, "600 K": 1.44}}, "dielectric_response": {"method": "Perturbation theory in r²SCAN+rVV10 by our DFT code, on a shifted 2×2×2 mesh, with the ions' part from the harmonic modes at Γ. One soft mode can dominate that part in a cell.", "known_error": "These weren't themselves checked against measurements. In 356 oxide cells both constants were a median 2% above those of a method in VASP, whose static constant erred by about 25% against measured oxides. That one was 1.6 to 1.8 times too high for five of nine films with much La or Zr, and only 0.4 to 0.6 of the four highest measured constants, those of Nb₂O₅, SrTa₂O₆, LaLuO₃ and a bismuth borate.", "electronic_dielectric_constant": 3.26, "static_dielectric_constant": 8.75, "mean_born_charges_e": {"Al": 2.7, "Ca": 2.41, "Mg": 2.09, "N": -2.25, "O": -1.93, "Si": 3.14}}, "run_times": ["r²SCAN+rVV10 relaxation, perturbation theory with a field and Allen–Feldman sums in our DFT code (100 atoms): 377 s on 16 vCPUs (AMD EPYC)."]}